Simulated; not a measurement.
{"formula": "Mg3WN4", "space_group": "Pmn2_1", "property": "point defect", "of": {"defect": "W on N's site", "site": ["N", "2a", 0, 0.8271, 0.1378]}, "method": {"name": "r²SCAN supercell at one k-point, searched from several starting structures in PBEsol, relaxed in VASP, given its energies by single points in our DFT code, corrected for its size, and set against HSE06's band edges", "program": "VASP 6.6.1 for the supercells' structures, with our DFT code for their energies, our DFT code for the band edges and the permittivity, and pydefect 0.10.1 for the correction", "known_error": "This sort of defect wasn't checked systematically, but donors' levels deeper than 0.1 eV were 0.4 eV from measured ones on average, and anion vacancies' 0.6 eV; formation energies were 0.5 eV off for Schottky and Frenkel pairs, nearly all in halides, and a like calculation of neutral oxygen vacancies was 0.8 eV off. All those tests but the oxygen vacancies' had VASP's energies for the supercells, and not our DFT code's. The cells weren't relaxed again in our DFT code, which would usually change the energies only slightly."}, "notes": ["N₂ is taken as no richer than at 1000 K and 1 bar, and all else is at 0 K.", "The remaining notes are on the crystal's structure and ground state.", "The gap in r²SCAN is typically 20 to 30% too narrow, by our tests."], "caution": "Some of these results are doubtful; see the notes after them.", "structure": {"cell": {"a": 6.734, "b": 5.821, "c": 5.243}, "sites": [["Mg", "2a", 0, 0.1622, 0], ["Mg", "4b", 0.2477, 0.3312, 0.4994], ["W", "2a", 0, 0.8295, 0.4911], ["N", "2a", 0, 0.1361, 0.5978], ["N", "2a", 0, 0.8271, 0.1378], ["N", "4b", 0.2308, 0.6772, 0.5986]], "relaxed_in": "r²SCAN", "starting_structure": "a calculated one from the Open Quantum Materials Database"}, "values": {"host_band_gap_eV": 4.83, "stable_charges": [2, 1, -1, -2, -3], "further_charges_may_be_stable": true, "transition_levels": [{"charges": "+2/+1", "above_valence_band_eV": 2.57, "below_conduction_band_eV": 2.26}, {"charges": "+1/-1", "above_valence_band_eV": 3.39, "below_conduction_band_eV": 1.44}, {"charges": "-1/-2", "above_valence_band_eV": 4.16, "below_conduction_band_eV": 0.67}, {"charges": "-2/-3", "above_valence_band_eV": 4.81, "below_conduction_band_eV": 0.02}], "formation_energy_with_fermi_level_at_valence_band_top_eV": {"+2": 2.54, "+1": 5.11, "0": 8.59, "-1": 11.89, "-2": 16.05, "-3": 20.86}, "formation_energy_with_fermi_level_in_mid_gap_eV": 7.37, "growth_for_these_energies": {"favours_the_defect": "most", "chemical_potentials_from_elements_at_0_K_eV": {"W": -0.3, "N": -1.85}, "in_equilibrium_with": ["solid Mg₃N₂ from the Materials Project", "solid MgWN₂ (structure by analogy)"]}, "opposite_growth": {"chemical_potentials_from_elements_at_0_K_eV": {"W": -1.94, "N": -1.03}, "in_equilibrium_with": ["N₂ gas at 1000 K and 1 bar", "solid Mg₃N₂ from the Materials Project"], "adds_to_formation_energy_eV": 2.45}, "unpaired_electrons": {"+2": 1, "+1": 2, "-1": 2, "-2": 1, "-3": 0}}, "ground_state": {"method": "r²SCAN", "program": "our DFT code", "energy_above_hull_meV_per_atom": 0, "magnetic_order": "none"}, "notes_on_the_results": {"notes": ["Charges from +2 to −3 were calculated, in a supercell of 64 atoms whose images lie 10.3 Å apart. There, at one mean-value k-point, away from Γ, VASP relaxed 26 defect structures with PBEsol, and then, with r²SCAN, the best at each charge that the defect held. A relaxation stops, often at its first step in the second functional, once it is predicted to gain under 4 meV more in the first or 8 meV in the second, and that gain is counted. One that runs out of steps may have up to 50 meV left. The size correction (after Kumagai and Oba) uses a static permittivity of 8.0 to 9.9 by axis. Of three sites it is on the one that is lowest at a charge of +1, by 0.78 and 1.66 eV in PBEsol. Its other charges were started only there, and on another site its levels may differ.", "Aligned by the mean electrostatic potential, HSE06's valence-band top lies 0.54 eV below r²SCAN's, and its conduction-band bottom 0.21 eV above r²SCAN's, whose gap is 4.07 eV with the supercell's settings. These values leave out spin–orbit coupling, which narrows the ground state's gap by 0.06 eV. Unless it is said below, a deep level stays put while those edges move, so its depth changes by that edge's shift.", "The formation energies and levels are from single points in our DFT code with r²SCAN, at the same k-point, on the structures that VASP relaxed: the perfect cell's and the defect's at charges of +2, +1, 0, −1, −2 and −3. The elements' energies are our DFT code's too, as the chemical potentials are. The structures, the spins, the orbitals that decide which states count and the relaxation that follows a capture are VASP's. So are r²SCAN's own gap and band edges above, and the energy by which the perfect crystal traps a carrier, which therefore compares only roughly with the energies here.", "The level (+1/−1) takes more than one electron at once, but there the charge 0 lies 0.09 eV higher, so near that a negative U isn't shown.", "At a charge of +1, with two unpaired electrons and 75% of the atoms' spin on one W, it has 4 N at 2.31 to 2.63 Å, 1 W at 2.44 Å and 1 Mg at 2.63 Å, where N had 1 W at 1.85 Å and 3 Mg at 2.07 Å (of which 2 Mg are now 2.92 Å away), and lies 1.4 Å off the site, and one Mg atom has moved 1.8 Å away from the defect's site. At a charge of +2, with one unpaired electron and 76% of the atoms' spin on one W, it has 4 N at 2.14 to 2.61 Å, 1 W at 2.46 Å and 1 Mg at 2.61 Å, where N had 1 W at 1.85 Å and 3 Mg at 2.07 Å (of which 2 Mg are now 3.07 Å away), and lies 1.6 Å off the site, and one Mg atom has moved 1.9 Å away from the defect's site. At a charge of −1, with two unpaired electrons and 67% of the atoms' spin on one W, it has 2 N at 2.07 Å, 1 W at 2.43 Å and 1 Mg at 2.51 Å, where N had 1 W at 1.85 Å and 3 Mg at 2.07 Å (of which 2 Mg are now 2.55 to 3.09 Å away), and lies 1.4 Å off the site, and 2 Mg atoms have moved 0.6 to 0.7 Å away from the defect's site. At a charge of −2, with one unpaired electron and 75% of the atoms' spin on one W, it has 2 N at 2.09 Å, 1 W at 2.39 Å and 2 Mg at 2.49 Å, where N had 1 W at 1.85 Å and 3 Mg at 2.07 Å (of which 1 Mg is now 3.02 Å away), and lies 1.4 Å off the site. At a charge of −3, it has 2 N at 2.11 Å, 1 W at 2.34 Å and 2 Mg at 2.48 Å, where N had 1 W at 1.85 Å and 3 Mg at 2.07 Å (of which 1 Mg is now 2.93 Å away), and lies 1.4 Å off the site.", "At a charge of +1 the defect can capture a hole from the valence-band top, which frees 2.57 eV. Its luminescence isn't settled, since the defect has no clear centre, which the size correction needs for a change of charge with the atoms held, so these numbers are only for information. The atoms then move, by 2.6 amu^½ Å in mass-weighted distance, and give 0.48 eV to phonons, so the emission peaks at 2.09 eV. By the forces that set off that motion, the phonons' mean energy is 54 meV. That makes the band 0.38 eV wide at half its height in the cold, and 0.43 eV at 300 K. The classical barrier to capture and the Huang–Rhys factor are too sensitive to the small forces that were left on the initial structure to be given. Any error in HSE06's gap passes into these energies. Stiff modes rule the phonons' mean energy, so a Huang–Rhys factor made from it would be a lower bound. In our tests in GaN, this method's emission peaks were 0.15 to 0.9 eV too low.", "Where W has a partly filled d or f shell, its levels are less sure, since r²SCAN misplaces such a shell. That near the conduction-band bottom, and at so high a charge, (−2/−3) may not lie in the gap at all, given the error of the correction for the cell's size.", "Where this defect's charge is +2, +1, −2 or −3, an atom has left its site, or a carrier lies some way off, so the defect has no clear centre. The size correction's point charge is then put at whichever of several places, among the defect's parts, makes the correction largest. One point charge describes so extended a defect only roughly, so those energies and their levels are less sure.", "A separate search, for the crystal's doping limits, found this defect lower, with a formation energy at the valence-band top of −0.21 eV at a charge of +7, −0.65 eV at +6, 0.04 eV at +5, 0.55 eV at +4 and 1.06 eV at +3 (for a charged state, that is VASP's energy plus the two codes' difference in this study), though perhaps on another site. So a stable charge or a level may be missing or wrong here.", "The size correction reaches 1.6 eV, so the energy at a charge of −3 is less sure. The level (−2/−3) lies inside r²SCAN's own conduction band, and would leave the gap if it moved with that edge to HSE06's. By this method, the last electron at a charge of −3 is bound hardly more deeply, if at all, than one that traps itself in the perfect crystal, which gains 0.37 eV with its self-interaction avoided. So it may belong or pass to the host, and that charge may not be stable. Each charge's spin was chosen at a k-point that splits degenerate levels, and in PBEsol unless another came close there, so a higher one may be the true one. Only the nearest neighbours are listed, so longer bonds may be left out. HSE06 often makes so wide a gap too narrow, by a few tenths of an eV or, in the widest, by over 2 eV, so levels may lie further from one edge or both than is given, and one just inside the true gap may be missed. The edges' error also passes into the formation energies of charged states, and of those with a shallow or localised carrier."]}, "run_times": {"this_property": ["Our DFT code, r²SCAN single point, 8 runs: from 9 s (16 atoms, 48 k-points) to 38 s (64 atoms, 1 k-point, spin-polarised, charged cell) on 4 vCPUs (Intel Xeon), summing to 3.5 min.", "Our DFT code, HSE06 single point with band energies (16 atoms, 36 k-points, bands at 8 k-points): 68 s on 16 vCPUs (AMD EPYC).", "Our DFT code, r²SCAN single point with band energies (16 atoms, 108 k-points, bands at 4 k-points): 16 s on 4 vCPUs (Intel Xeon 6975P-C).", "Our DFT code, r²SCAN DFPT Γ-point phonons, permittivity and Born charges with their ground state (16 atoms, 48 k-points, further k-points of its own for the field's response): 95 s on 4 vCPUs (Intel Xeon Platinum 8488C).", "pydefect, finite-size charge corrections, 31 runs: 1 to 4 s each on 4 vCPUs (AMD EPYC), summing to 84 s.", "Its runs, timed or not, include those on the perfect crystal, and any on an element, but not those behind its hull of competing phases."]}}